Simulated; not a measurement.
{"formula": "Mg8RhIn2", "space_group": "Immm", "property": "plasma frequency and Fermi velocity", "method": {"name": "r²SCAN", "program": "The DFT code and BoltzTraP2 26.3.1", "known_error": "In our tests on 28 metals, its plasma frequencies missed the measured ones by 13% in the median and were mostly too high, most of all in the magnets Fe and FeSn, at 1.7 and 2.6 times the measured."}, "notes": ["BoltzTraP2 interpolated the bands from 980 irreducible k-points. The sums over the Fermi surface are at 300 K, without spin–orbit coupling. The plasma frequency is Drude's, unscreened. All electrons are taken to have one mean free path λ, which isn't calculated. Correlations that make electrons heavier are left out."], "structure": {"cell": {"a": 4.769, "b": 6.812, "c": 14.285}, "sites": [["Mg", "4g", 0, 0.2312, 0], ["Mg", "4i", 0, 0, 0.1775], ["Mg", "8l", 0, 0.2402, 0.3668], ["Rh", "2b", 0, 0.5, 0.5], ["In", "4j", 0.5, 0, 0.319]], "relaxed_in": "r²SCAN", "starting_structure": "a calculated one from the Alexandria database"}, "values": {"plasma_frequency_eV": 5.2, "rms_fermi_velocity_1e5_m_per_s": 8.68, "resistivity_times_mean_free_path_1e-16_ohm_m2": 16.4, "lowest_plasma_frequency_eV": 5.13, "highest_plasma_frequency_eV": 5.3, "resistivity_times_mean_free_path_along_best_axis_1e-16_ohm_m2": 15.8, "resistivity_times_mean_free_path_along_worst_axis_1e-16_ohm_m2": 16.8}, "ground_state": {"method": "r²SCAN", "program": "dft", "energy_above_hull_meV_per_atom": 19, "magnetic_order": "none"}, "notes_on_the_results": {"notes": ["The plasma frequency is 5.30 eV along a, 5.18 along c and 5.13 along b, with a root mean square of 5.20. On their own k-mesh, these sums have 0.29 states per eV and atom at the Fermi level.", "The resistivity times λ is 15.8 × 10⁻¹⁶ Ω m² along a, 16.7 along c and 16.8 along b, with a harmonic mean of 16.4.", "The remaining notes are on the crystal's structure and ground state.", "The crystal's relaxation began in space group C2/m with 11 atoms in the primitive cell, and ended within 0.03 Å of the higher symmetry of space group Immm."]}, "run_times": {"this_property": ["r²SCAN single point with band energies, 7 runs (11 atoms, 192 k-points): from 8 s (bands at 65 k-points) to 37 s (bands at 980 k-points) on 16 vCPUs, summing to 2.1 min.", "BoltzTraP2, band interpolation and Boltzmann transport, 4 runs (11 atoms, 6 bands): from 9 s (65 irreducible k-points) to 13 s (980 irreducible k-points) on 4 vCPUs (Intel Xeon), summing to 42 s.", "Together these used 36 vCPU-minutes."]}}